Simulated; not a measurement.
{"reaction": "TaEt5 → TaEt4 + Et", "what": "Loss of Et from pentaethyltantalum as a radical, in the gas", "ligands": {"Et": "ethyl"}, "about": "Each species is calculated as one uncharged molecule in vacuum, in its lowest form found, whatever its form in a real solid, liquid or vapour. Molecules are chosen to fill series, and some have never been made.", "series": ["Loss of Et from MEt5 as a radical, in the gas", "Loss of X from TaX5 as a radical, in the gas", "Loss of Et from TaEtZ4 as a radical, in the gas", "Loss of Et from TaEtₙ as a radical, in the gas"], "method": {"program": "The DFT code, in Gaussian basis sets, with all electrons and scalar relativity (X2C).", "structures": "Shapes, conformers and spins were searched with the learned potential OrbMol-v2. The lowest few of each spin were then relaxed in PBE0-D3(BJ), which also gave the harmonic vibrations. That used x2c-TZVPPall on C and H, and the energies' basis on other atoms.", "energies": "Single points on those structures, each with a search for lower electronic states, in x2c-TZVPPall (quadruple zeta from K on) with added diffuse functions, and with no counterpoise correction. Open shells are unrestricted, and so is a singlet where that lowers it. Each species has the spin that is lowest in ωB97M-V, which is the main method. ωB97M(2) is a double hybrid. Its second-order term can fail badly for a partly filled d shell, above all in the first row.", "CCSD(T)": "On restricted Hartree–Fock orbitals, in x2c-TZVPPall, plus MP2's change on going to x2c-QZVPPall with added diffuse functions. Hf to Hg instead have cc-pwCVTZ-PP and cc-pwCVQZ-PP, with core potentials. The valence is correlated, with any shells just under it, and the rest is frozen. It isn't extrapolated to a complete basis.", "thermal_terms": "An ideal gas at 1 bar, of rigid rotors with PBE0-D3(BJ)'s unscaled harmonic vibrations. The entropy of modes under about 100 cm⁻¹ is damped by Grimme's formula. Only one conformer counts, so entropies and free energies of floppy molecules are rough. All the methods share these terms, and the spin–orbit shift.", "charges_and_bond_orders": "Intrinsic charges and spin populations come from the DFT code's own form of intrinsic atomic orbitals, and bond orders are Wiberg–Mayer indices in similar orbitals.", "spin_orbit_coupling": "Its shift is that of self-consistent two-component PBE0, in a triple-zeta basis with spin–orbit core potentials on heavy atoms. A light degenerate radical has its first-order lowering instead, and a free F, Cl or Br atom has its hydride's shift plus that lowering (an atom's from the DFT code's built-in PBE atom)."}, "check_against_measurements": "On 30 measured transition metals' bond enthalpies (nearly all to F, Cl or methyl, and none of them to Zr or Hf), ωB97M-V is off by a mean of 18 kJ/mol (4.8%), and passes the marks that were set beforehand. Its changes between like molecules are 23% off, and 47 of the 49 clear ones have the right sign. The other methods' mean errors are PBE0-D3(BJ) 3.7%, r²SCAN-D4 6.2%, ωB97M(2) 5.3%, CCSD(T) 3.8% on 25. CCSD(T)'s leaves out 1 case with a free Cu atom or opposed spins, withheld by a rule made after this check showed that such values can be far off.", "check_of_the_search": "Of 139 random reactions that were searched again, with 2.5 times the effort and other random starts, 0 of 263 species and 2 of 32 saddles came out over 4 kJ/mol lower. The largest fall in a barrier was 41 kJ/mol (13%). The reaction enthalpies moved by a mean of 0.1 kJ/mol (0.04%). That leaves out 1 whose repeat hadn't ended.", "products_less_reactants": {"enthalpy_at_298_K_kJ_per_mol": {"ωB97M-V": 222.2, "PBE0-D3(BJ)": 211.1, "r²SCAN-D4": 206.0, "ωB97M(2)": 238.8, "CCSD(T)": 233.9}, "agreement": "The 5 values agree on its sign. They span 33 kJ/mol, or 15% of ωB97M-V's.", "its_parts_kJ_per_mol": {"ωB97M-V electronic energy": 240.1, "spin–orbit shift": -0.6, "PBE0-D3(BJ) zero-point energy": -27.0, "heating to 298 K": 9.7}, "PBE0-D3(BJ)_entropy_at_298_K_J_per_mol_K": 239, "ωB97M-V_Gibbs_energy_at_1_bar_kJ_per_mol": {"298 K": 151, "500 K": 107, "700 K": 64}, "D3(BJ)_dispersion's_part_of_PBE0's_value_kJ_per_mol": 28.2}, "the_broken_bond_in_PBE0-D3(BJ)": {"ligand": "Et", "distances_Å": {"Ta–C": 2.182}, "bond_order": 0.84, "relaxed_force_constant_N_per_m": 195, "ligand's_intrinsic_charge_e": -0.25, "ligand's_Bader_charge_e": -0.43, "electronic_energy_to_part_the_unrelaxed_fragments_kJ_per_mol": 324, "their_relaxation_afterwards_kJ_per_mol": {"the rest": -62, "the ligand": -34}}, "ceilings_on_the_rate": {"method": "A rough ceiling, as no path was searched: the equilibrium constant, times the rate at which the two products would rejoin if every collision of hard spheres 5 Å across did so, and at most kT/h. A barrier to rejoining, a change of spin or the need to line up makes the real rate lower, perhaps by powers of ten. It's the forward rate alone, in the high-pressure limit, so a small molecule at a reactor's pressure can be far slower, and a surface far faster. The rates aren't checked against measurements, and an error of 10 kJ/mol changes one 8-fold at 300 °C. The methods share their entropies, whose error can be tenfold too, and isn't in the spread.", "200 °C": {"log10_of_the_rate_per_s": {"ωB97M-V": -2.5, "PBE0-D3(BJ)": -1.3, "r²SCAN-D4": -0.7, "ωB97M(2)": -4.4, "CCSD(T)": -3.8}, "spread_across_methods_in_powers_of_ten": 3.6, "in_ωB97M-V": {"set_by": "the products' parting", "ΔH_kJ_per_mol": 223, "log10_of_the_prefactor_of_exp(−ΔH/RT)_per_s": 22.1}}, "300 °C": {"log10_of_the_rate_per_s": {"ωB97M-V": 1.5, "PBE0-D3(BJ)": 2.6, "r²SCAN-D4": 3.0, "ωB97M(2)": 0.0, "CCSD(T)": 0.5}, "spread_across_methods_in_powers_of_ten": 3.0, "in_ωB97M-V": {"set_by": "the products' parting", "ΔH_kJ_per_mol": 222, "log10_of_the_prefactor_of_exp(−ΔH/RT)_per_s": 21.8}}, "400 °C": {"log10_of_the_rate_per_s": {"ωB97M-V": 4.4, "PBE0-D3(BJ)": 5.2, "r²SCAN-D4": 5.6, "ωB97M(2)": 3.1, "CCSD(T)": 3.5}, "spread_across_methods_in_powers_of_ten": 2.5, "in_ωB97M-V": {"set_by": "the products' parting", "ΔH_kJ_per_mol": 222, "log10_of_the_prefactor_of_exp(−ΔH/RT)_per_s": 21.6}}}, "species": [{"species": "TaEt5", "name": "pentaethyltantalum", "formula": "C10H25Ta", "spin": "singlet", "starts_relaxed": {"by the learned potential": 40, "by DFT, until clearly higher": 2}, "in_PBE0-D3(BJ)": {"bonds_to_the_centre": [{"ligand": "Et", "count": 5, "distances_Å": {"Ta–C": 2.173}, "bond_order": 0.86, "relaxed_force_constant_N_per_m": 184, "ligand's_intrinsic_charge_e": -0.29}], "angles_degrees": {"C–Ta–C": [81, 82, 84, 101, 106, 110, 125, 134, 143]}, "centre's_charge_e": {"intrinsic": 1.39, "Bader": 2.27}, "dipole_moment_D": 1.92, "highest_filled_level_eV": -6.55, "orbital_gap_eV": 5.48, "zero_point_energy_kJ_per_mol": 844.4, "entropy_at_298_K_J_per_mol_K": 566, "strongest_harmonic_infrared_bands_[cm⁻¹,km/mol]": [[421, 49], [3029, 186], [3078, 84], [3090, 78], [3118, 48]], "atoms_Å": "Ta 0.000 0.000 0.000; C 0.479 0.762 3.103; C 0.451 1.301 1.680; H -0.499 0.384 3.403; H 0.770 1.527 3.829; H 1.185 -0.065 3.209; H -0.340 2.066 1.598; H 1.388 1.827 1.457; C 0.210 -2.042 -1.832; C 0.095 -2.156 -0.318; H -0.630 -2.497 -2.357; H 1.139 -2.452 -2.229; H 0.212 -0.982 -2.184; H 0.967 -2.621 0.138; H -0.787 -2.718 -0.017; C 3.010 -0.732 1.053; C 2.158 -0.228 -0.096; H 2.964 -0.055 1.908; H 4.064 -0.835 0.779; H 2.673 -1.713 1.400; H 2.457 0.802 -0.358; H 2.358 -0.820 -0.999; C -0.968 1.231 -2.942; C -0.529 1.463 -1.506; H -0.172 0.769 -3.531; H -1.834 0.565 -2.997; H -1.245 2.159 -3.450; H -1.315 2.017 -0.962; H 0.343 2.136 -1.481; C -2.530 -0.745 -0.055; C -1.730 -0.481 1.207; H -1.938 -0.572 -0.996; H -2.865 -1.777 -0.153; H -3.379 -0.071 -0.178; H -2.111 0.376 1.762; H -1.665 -1.340 1.871"}}, {"species": "TaEt4", "name": "tetraethyltantalum", "formula": "C8H20Ta", "spin": "doublet", "⟨S²⟩_in_ωB97M-V": 0.753, "starts_relaxed": {"by the learned potential": 40, "by DFT, until clearly higher": 3}, "in_PBE0-D3(BJ)": {"bonds_to_the_centre": [{"ligand": "Et", "count": 4, "distances_Å": {"Ta–C": 2.137}, "bond_order": 0.9, "relaxed_force_constant_N_per_m": 204, "ligand's_intrinsic_charge_e": -0.33}], "angles_degrees": {"C–Ta–C": [106, 107, 116]}, "centre's_charge_e": {"intrinsic": 1.32, "Bader": 2.03}, "centre's_intrinsic_spin_population": 0.99, "dipole_moment_D": 0.0, "highest_filled_level_eV": -4.12, "orbital_gap_eV": 2.88, "zero_point_energy_kJ_per_mol": 661.6, "entropy_at_298_K_J_per_mol_K": 550, "strongest_harmonic_infrared_bands_[cm⁻¹,km/mol]": [[2953, 73], [3000, 76], [3023, 221], [3083, 124], [3100, 104]], "atoms_Å": "Ta 0.000 0.000 0.000; C -2.826 1.019 0.970; C -1.971 0.780 -0.272; H -3.071 0.078 1.469; H -2.305 1.645 1.700; H -3.774 1.515 0.740; H -1.757 1.738 -0.779; H -2.525 0.180 -1.011; C 1.243 2.473 1.522; C 1.187 0.948 1.504; H 1.788 2.866 2.386; H 1.739 2.862 0.629; H 0.241 2.910 1.549; H 0.709 0.572 2.426; H 2.204 0.525 1.514; C 2.343 -0.455 -2.068; C 1.038 0.304 -1.843; H 2.210 -1.530 -1.921; H 2.744 -0.315 -3.077; H 3.117 -0.127 -1.370; H 1.181 1.380 -2.030; H 0.277 -0.017 -2.576; C -0.754 -3.036 -0.423; C -0.251 -2.033 0.611; H -0.750 -4.065 -0.050; H -1.780 -2.812 -0.728; H -0.139 -3.020 -1.327; H 0.774 -2.291 0.929; H -0.860 -2.086 1.528"}}, {"species": "Et", "name": "ethyl radical", "formula": "C2H5", "smiles": "[CH2]C", "spin": "doublet", "⟨S²⟩_in_ωB97M-V": 0.753}], "run_times": ["search over shapes, conformers and spins, with the learned potential OrbMol-v2, 3 runs (7 to 36 atoms): 14 to 469 s each on 4 vCPUs (AMD EPYC, Intel Xeon).", "PBE0-D3(BJ) relaxations and vibrations, in the DFT code, 2 runs (29 to 36 atoms): 553 to 1,201 s each on 16 vCPUs (AMD EPYC).", "single points in four functionals, with PBE0's charges and bond orders, in the DFT code, 2 runs (29 to 36 atoms): 176 to 428 s each on 16 vCPUs (AMD EPYC).", "PBE0-D3(BJ) relaxations and vibrations, in the DFT code (7 atoms): 20 s on 4 vCPUs (AMD EPYC).", "single points in four functionals, with PBE0's charges and bond orders, in the DFT code (7 atoms): 19 s on 4 vCPUs (AMD EPYC).", "PBE0 single points without and with spin–orbit coupling, in the DFT code (36 atoms): 14 s on 16 vCPUs (AMD EPYC).", "CCSD(T) in a triple-zeta basis, and MP2 in a quadruple-zeta one, in the DFT code, 2 runs (29 to 36 atoms): 100 to 182 s each on one H200.", "PBE0 single points without and with spin–orbit coupling, in the DFT code (29 atoms): 215 s on 8 vCPUs (AMD EPYC).", "PBE0 single points without and with spin–orbit coupling, in the DFT code (7 atoms): 6 s on 4 vCPUs (AMD EPYC).", "CCSD(T) in a triple-zeta basis, and MP2 in a quadruple-zeta one, in the DFT code (7 atoms): 9 s on 4 vCPUs (AMD EPYC).", "PBE0-D3(BJ) single points of the two unrelaxed fragments, in the DFT code (29 atoms): 44 s on 8 vCPUs (AMD EPYC)."]}